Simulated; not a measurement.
{"material": "amorphous C₅₉H₃₂Si₉ at 2.151 g/cm³", "nominal_atomic_percent": {"C": 59.0, "H": 32.0, "Si": 9.0}, "how_its_cells_were_made": "Learned potentials (NEPs) cooled 6 melts of about 131 atoms (starting temperature 4000 K) at 8.8 to 140 K/ps, at the stated density. Of several coolings of each, the amorphous one of lowest energy was annealed by the learned potential PET-MAD. The amorphous ones were 6 from NEP89. VASP, in r²SCAN+rVV10 without spin, then relaxed each glass's atoms at 0 K. Springs hindered gas molecules from forming while it was hot. The density is an input. So fast a quench leaves far more dangling bonds than a real film has, and the composition may really crystallise or unmix.", "remarks": ["Some of these results are doubtful; see the notes after them."], "cell": "Number 3 of 6. One cell's values scatter about the glass's.", "atoms_in_the_cell": {"C": 77, "H": 42, "Si": 11}, "structure": {"method": "A learned potential's quench, last relaxed in r²SCAN+rVV10 by our DFT code.", "cubic_cell_side_angstrom": 9.95, "positions_angstrom": {"C": [[7.5, 2.9, 7.91], [0.18, 0.85, 2.86], [1.3, 1.1, 8.36], [9.39, 0.1, 4.98], [7.98, 6.3, 4.05], [9.95, 1.5, 5.22], [8.03, 4.5, 0.37], [3.94, 6.39, 9.72], [9.68, 8.65, 0.88], [5.18, 7.56, 2.66], [2.05, 5.54, 2.93], [7.96, 3.29, 3.03], [7.27, 2.64, 1.8], [3.33, 6.82, 6.61], [0.04, 4.52, 3.64], [7.24, 8.9, 7.31], [3.5, 8.31, 6.83], [6.23, 9.91, 7.18], [6.84, 5.4, 0.74], [7.19, 4.06, 7.25], [7.05, 2.46, 9.29], [8.52, 2.01, 7.3], [9.27, 0.14, 0.7], [6.34, 1.6, 1.91], [4.43, 4.99, 3.38], [9.1, 7.86, 8.49], [9.21, 5.78, 3.31], [1.83, 6.77, 0.89], [3.47, 5.79, 2.85], [0.03, 7.85, 9.64], [0.35, 2.06, 3.78], [2.91, 8.15, 3.13], [3.87, 3.69, 3.98], [9.18, 6.77, 7.52], [4.58, 1.17, 5.77], [7.03, 8.34, 4.95], [8.66, 8.59, 3.11], [0.35, 4.55, 6.78], [2.63, 4.18, 4.84], [1.52, 4.71, 3.86], [5.8, 1.22, 3.19], [9.81, 6.58, 2.36], [0.19, 5.76, 7.58], [3.26, 6.85, 0.86], [6.11, 9.39, 4.78], [3.75, 0.04, 0.96], [2.56, 8.94, 7.82], [7.9, 7.79, 3.93], [1.22, 6.25, 2.0], [0.47, 8.97, 5.3], [8.05, 8.75, 8.43], [0.04, 1.27, 1.41], [5.55, 8.87, 2.37], [4.03, 3.66, 0.32], [7.53, 3.12, 0.49], [5.19, 9.52, 1.03], [9.46, 3.29, 3.38], [7.94, 4.49, 5.97], [8.28, 6.89, 6.42], [3.78, 7.14, 2.28], [8.03, 5.89, 5.51], [7.13, 6.81, 0.33], [2.51, 0.47, 7.7], [1.33, 1.92, 0.87], [6.31, 1.25, 9.44], [5.67, 0.15, 5.88], [0.99, 6.92, 9.67], [7.51, 8.07, 6.23], [8.95, 0.08, 3.51], [8.95, 2.42, 5.89], [5.68, 0.73, 8.21], [1.41, 2.28, 9.32], [9.41, 7.97, 2.05], [1.16, 5.84, 8.69], [9.28, 3.89, 6.12], [6.01, 0.81, 0.78], [5.82, 9.8, 3.42]], "H": [[6.71, 7.54, 1.0], [1.43, 2.86, 1.44], [2.17, 1.32, 1.15], [9.27, 2.08, 1.37], [2.8, 7.72, 4.13], [3.44, 3.13, 3.13], [2.9, 8.68, 8.83], [0.55, 8.88, 6.38], [8.06, 0.7, 3.42], [6.77, 7.01, 9.27], [0.21, 7.98, 4.92], [4.51, 8.5, 7.18], [9.38, 2.02, 7.96], [8.53, 9.92, 5.63], [0.62, 0.31, 8.66], [8.2, 6.93, 0.33], [2.47, 6.65, 5.95], [1.08, 0.23, 2.95], [1.56, 8.51, 7.73], [1.92, 8.3, 2.73], [7.75, 4.35, 2.89], [8.87, 4.71, 1.03], [3.0, 9.2, 0.97], [1.38, 2.4, 3.74], [5.37, 8.81, 0.22], [3.39, 9.11, 3.25], [3.71, 0.75, 5.25], [1.11, 4.9, 9.27], [8.18, 0.97, 7.3], [4.51, 2.75, 0.67], [1.44, 9.24, 4.9], [7.81, 9.35, 9.28], [3.03, 5.14, 5.19], [8.35, 4.73, 9.3], [3.41, 8.8, 5.86], [3.59, 0.7, 1.81], [3.32, 4.0, 1.07], [9.21, 0.4, 9.6], [3.62, 0.6, 0.04], [8.24, 0.22, 1.07], [6.68, 5.33, 1.82], [0.58, 2.97, 9.12]], "Si": [[3.06, 3.18, 8.72], [5.21, 5.05, 9.85], [1.41, 1.45, 6.53], [3.0, 5.84, 8.19], [7.4, 3.06, 4.84], [4.13, 1.45, 7.56], [5.83, 6.23, 3.81], [5.66, 4.91, 7.61], [5.05, 6.26, 6.03], [5.22, 2.42, 4.57], [1.98, 3.63, 6.55]]}}, "density": {"method": "It's an input.", "g_per_cm3": 2.15}, "pressure": {"method": "The static pressure at that density, in r²SCAN+rVV10 by our DFT code.", "known_error": "It was within 1.5 GPa of VASP's in 19 films. It depends on the quench, and isn't a prediction of a deposited film's stress.", "gpa": 5.0}, "thermal_conductivity": {"method": "Calculated by the harmonic theory of Allen and Feldman, in r²SCAN+rVV10 without spin, by our plane-wave PAW DFT code. That relaxed the cell's atoms again at its volume, to 0.003 eV/Å, and found its force constants by perturbation theory, at 500 eV and the k-point (¼, ¼, ¼). They were interpolated to 4×4×4 wavevectors. The long-ranged forces of the Born charges are left out in this cell, where the filled and empty levels at that k-point, which may be a defect's, lie within 0.5 eV, and the levels there are smeared by 0.05 eV. A mode's diffusivity sums its couplings to the others by the heat flux, and we gave that sum's delta function a Gaussian's standard deviation of 2.4 meV, which is four spacings of the lower half of the modes. The modes have Bose–Einstein statistics, and the structure is frozen at every temperature. Anharmonicity, the long free paths of sound waves, any electrons' heat and a film's interfaces are left out.", "known_error": "It failed its check, and can read far too low. For 17 films of silicon nitride, silicon and carbon at room temperature, it gave a median 0.7 of the measured value, and 0.4 to 1.0 for eight in ten. It told them apart no better than one constant does. Hydrogenated silicon came out at a third of the measured value, and a bulk diamond-like carbon at under a tenth. Three carbon films read 0.8 to 1.5 at room temperature, and 0.4 to 0.9 at 100 K.", "at_300_k_w_per_m_k": 1.1, "along_x_y_and_z_at_300_k_w_per_m_k": [0.858, 1.08, 1.38], "by_temperature_w_per_m_k": {"100 K": 0.376, "150 K": 0.609, "200 K": 0.808, "250 K": 0.972, "300 K": 1.1, "400 K": 1.3, "500 K": 1.42, "600 K": 1.51}}, "notes_on_the_results": {"remarks": ["The cells together hold free molecules, which a real film might lose: 1 C2H6."]}, "run_times": ["r²SCAN+rVV10 relaxation, perturbation theory and Allen–Feldman sums in our DFT code (130 atoms): 519 s on 16 vCPUs (AMD EPYC)."]}